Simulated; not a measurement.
{"formula": "SnSbTe3", "space_group": "P2_1/m", "property": "optical response and colour of a metal", "method": {"name": "r²SCAN+rVV10", "program": "dft", "known_error": "In our tests on 21 metals, its reflectance near 633 nm missed the measured one by 4 percentage points in the median, but by 19 to 28 in copper, TiN and AuAl₂, and in an earlier test by 38 in VN."}, "notes": ["The spectrum is that of independent particles, without local fields or spin–orbit coupling. The free electrons' damping isn't calculated, but taken as 0.1 eV. The transitions between bands are smeared by 0.1 eV, and their lifetimes, which would smooth peaks and dips, are left out.", "A reflectance is a flat surface's at normal incidence, and the colour is that of its mirror reflection in daylight. They and ε are means over polarisations. The film is free-standing and has that mean ε, and the sunlight is AM1.5G. The sphere is far smaller than the wavelength, and a value for a range is a mean over photon energy.", "Local fields would change ε most for light polarised perpendicular to its layers.", "The lowest plasmon is taken as the first energy at which ε₁ rises through zero with an ε₂ under 2, or under 5 if that zero is sharp. The strongest peak of energy loss can lie far higher. Over 8 eV ε₁ often grazes zero, so the plasmon can be many eV wide, and another zero could have counted. Its energy hasn't been tested against measurement."], "structure": {"cell": {"a": 7.295, "b": 4.27, "c": 10.387, "beta": 90.48}, "sites": [["Sn", "2e", 0.0859, 0.25, 0.1882], ["Sb", "2e", 0.41, 0.25, 0.807], ["Te", "2e", 0.0747, 0.25, 0.6462], ["Te", "2e", 0.4241, 0.25, 0.3543], ["Te", "2e", 0.749, 0.25, 0.9994]], "relaxed_in": "r²SCAN+rVV10", "starting_structure": "a calculated one from the Alexandria database"}, "values": {"unscreened_plasma_energy_of_free_electrons_eV": 2.99, "least_unscreened_plasma_energy_over_polarisations_eV": 2.87, "polarisation_of_plasmon_and_onset": "none, as they are those of the mean ε", "lowest_plasmon_eV": 15.63, "interband_onset_eV": null, "reflectance_percent": {"450 nm": 63, "550 nm": 57, "633 nm": 54, "650 nm": 54}, "permittivity_at_633_nm": {"ε1": 16, "ε2": 27}, "interband_ε2": {"0.5 eV": 26, "0.75 eV": 19, "1 eV": 6.8, "1.25 eV": 10, "1.5 eV": 19, "2 eV": 27, "3 eV": 26, "5 eV": 4.0}, "colour_CIELAB": {"L*": 80, "a*": -1, "b*": -6, "C*": 6}, "sunlight_absorbed_by_an_opaque_piece_percent": 46, "daylight_through_a_10_nm_film_percent": 13, "width_of_hyperbolic_range_eV": 0.0, "absorption_of_a_small_sphere_in_water_um2_per_um3": {"400 to 700 nm": 7.5, "700 to 1350 nm": 2.7}, "mean_interband_ε2_from_800_to_2500_nm": 15}, "ground_state": {"method": "r²SCAN+rVV10", "program": "dft", "energy_above_hull_meV_per_atom": 8, "magnetic_order": "none"}, "notes_on_the_results": {"notes": ["The free electrons' plasma energy is 2.99 eV (3.2 along a, 2.9 along b and 2.9 along c). The mean ε₁ first rises through zero at 0.84 eV, but with an ε₂ of 13 that is too damped to count as a plasmon. The lowest zero that is sharp, or has little loss, is the plasmon at 15.63 eV.", "Up to 8 eV, the mean ε₂ of the transitions between bands has local peaks of 35 at 2.4 eV and 5.3 at 7.0 eV. It is already over 1 at 0.3 eV, the lowest energy that is looked at, so no onset is given. A clear window, in which it stays under 1 just above the plasmon, is looked for only where the plasmon lies under 5 eV.", "At 633 nm, depending on the polarisation, the reflectance runs from 53 to 57%, a contrast of 4 points.", "Between 0.5 and 5 eV, a small sphere of it in water absorbs with its most prominent peak at 0.87 eV, where its cross-section for each volume is 6.6 μm² per μm³ and ε is 1.3 + 12i for the polarisation that absorbs most. By 5 eV that cross-section has risen further, to 123. The sphere's plasmon needs ε₁ near −3.5 and a small ε₂.", "From 0.47 eV to 0.69 eV, ε₁ is negative for one polarisation and positive for another, and that is the widest of several such stretches. But to count as hyperbolic it has to be larger in size than ε₂ in both, and no such range is 0.05 eV wide. Within that stretch it comes nearest at 0.52 eV, where ε is −23 + 32i at 12° from a and 6.1 + 33i at 11° from c."]}, "run_times": {"this_property": ["r²SCAN+rVV10 single point with independent-particle optics (10 atoms, 192 k-points, 96-point k-mesh for the optics, 165 bands, k·p interpolation between the k-points): 47 s on 16 vCPUs (AMD EPYC)."]}}